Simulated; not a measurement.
{"formula": "MgCdTe2", "space_group": "R3m", "property": "thermal expansion", "method": {"name": "the quasi-harmonic approximation to first order (Grüneisen's relation), by finite displacements in r²SCAN+rVV10", "program": "The DFT code for the forces and stresses, with our own scripts for the phonons and their sums", "known_error": "In our test of r²SCAN on 31 insulators without moments, mostly simple and all bonded in three dimensions, the mean coefficient near 300 K was typically 9% from the measured one, and nine in ten were within 20%, while the seven whose axes were compared, all uniaxial, were typically 1 × 10⁻⁶/K off along an axis and 4 at worst, which a crystal that expands more may exceed."}, "notes": ["The phonons are frozen waves at 4 special wavevectors, in supercells of up to 16 atoms, with the crystal pulled and pushed by up to 0.8%.", "The modes and the stiffness are kept as at 0 K, so above 300 K a real crystal's coefficient usually rises further than these do.", "The full quasi-harmonic approximation, which lets the crystal soften as it swells and here, as a simplification, takes each frequency as a straight line in the strain, tends to overshoot in insulators.", "The listed modes are at the volume of 0 K, and their Grüneisen parameters are for pressure from all sides. A single mode's is less sure than a group's, above all at a low frequency.", "Left out are defects, melting and other changes of phase, and any anharmonicity beyond the modes' shift with strain.", "A mean coefficient is over the directions, and at one temperature unless a range is named. The bulk moduli are Reuss's bound. Those at 0 and 300 K are the static lattice's at those temperatures' volumes, so they have only the softening that comes from swelling. The modes are grouped by frequency, and their Grüneisen parameters are weighted by heat capacity. Those, the thermal pressures and any compliances are at the volume of 0 K with zero-point motion, and the mean coefficient is the thermal pressure over three times the modulus there.", "Wavevectors q are in the reciprocal axes of the conventional cell.", "The values leave out spin–orbit coupling.", "The remaining notes are on the crystal's structure and ground state.", "The gap in r²SCAN+rVV10 is typically 20 to 30% too narrow, by our tests.", "With spin–orbit coupling a gap in r²SCAN+rVV10 is usually too narrow, so it needn't be nearer the real one than the gap without."], "values": {"mean_linear_expansion_at_300_K_1e-6_per_K": 4.9, "expansion_by_axis_at_300_K_1e-6_per_K": {"a": 5.1, "b": 5.1, "c": 4.4}, "thermal_pressure_by_axis_at_300_K_MPa_per_K": {"a": 0.59, "b": 0.59, "c": 0.56}, "compliances_at_0_K_per_TPa": {"S11 + S12": 14.2, "S13": -6.03, "S33": 20.7}, "mean_linear_expansion_by_temperature_1e-6_per_K": {"100 K": 1.5, "200 K": 4.2, "300 K": 4.9, "400 K": 5.1, "500 K": 5.3, "700 K": 5.4, "1000 K": 5.4, "1300 K": 5.5}, "mean_linear_expansion_from_300_to_1000_K_1e-6_per_K": 5.3, "fully_quasi_harmonic_expansion_at_300_K_1e-6_per_K": 5.0, "mean_gruneisen_parameter_at_300_K": 0.5, "mean_frequency_by_third_of_the_modes_cm-1": {"lowest": 46, "middle": 121, "highest": 224}, "gruneisen_parameter_by_third_of_the_modes": {"lowest": -1.4, "middle": 1.4, "highest": 1.6}, "part_of_mean_expansion_by_third_of_the_modes_1e-6_per_K": {"lowest": -4.7, "middle": 4.6, "highest": 5.0}, "thermal_pressure_at_300_K_MPa_per_K": 0.58, "zero_point_swelling_percent_of_volume": 0.35, "volume_at_300_K_Å3_per_atom": 34.17, "density_at_300_K_g_per_cm3": 4.76, "static_bulk_modulus_GPa": 40, "bulk_modulus_at_0_K_GPa": 40, "bulk_modulus_at_300_K_GPa": 40, "heat_capacity_at_constant_pressure_at_300_K_J_per_K_mol_atoms": 23.9, "specific_heat_at_300_K_J_per_g_K": 0.244, "calculated_wavevectors": [{"at": "q = (0, 1/4, 1/2)", "percent_of_zone": 25.0, "modes_as_cm-1_and_gruneisen_parameter": [[26, -1.8], [26, -1.7], [44, -2.2], [56, -0.7], [80, 0.8], [111, 1.1], [139, 1.6], [142, 1.8], [153, 1.5], [239, 1.83], [244, 1.6], [267, 1.33]]}, {"at": "q = (1/4, 0, 1)", "percent_of_zone": 25.0, "modes_as_cm-1_and_gruneisen_parameter": [[33, -1.7], [37, -1.5], [45, -1.6], [57, -0.5], [82, 1.1], [102, 1.1], [141, 1.7], [142, 1.9], [155, 1.4], [238, 1.84], [240, 1.69], [271, 1.26]]}, {"at": "q = (1/4, 1/4, 0)", "percent_of_zone": 25.0, "modes_as_cm-1_and_gruneisen_parameter": [[37, -1.8], [47, -0.9], [61, -1.0], [69, -0.9], [100, 1.0], [119, 1.3], [133, 1.5], [145, 1.9], [153, 1.7], [239, 1.91], [240, 1.71], [256, 1.4]]}, {"at": "q = (1/4, 1/4, 3/2)", "percent_of_zone": 25.0, "modes_as_cm-1_and_gruneisen_parameter": [[36, -2.5], [44, -1.7], [51, -1.1], [69, -0.9], [106, 1.1], [114, 1.2], [140, 1.5], [144, 1.8], [151, 1.8], [236, 1.89], [243, 1.75], [260, 1.35]]}]}, "structure": {"cell": {"a": 4.585, "c": 22.399}, "sites": [["Mg", "3a", 0, 0, 0], ["Cd", "3a", 0, 0, 0.4986], ["Te", "3a", 0, 0, 0.3725], ["Te", "3a", 0, 0, 0.8755]], "relaxed_in": "r²SCAN+rVV10", "starting_structure": "a calculated one from the Alexandria database"}, "ground_state": {"method": "r²SCAN+rVV10", "program": "dft", "energy_above_hull_meV_per_atom": 2, "magnetic_order": "none"}, "notes_on_the_results": {"notes": ["As a check, a set that samples the zone more coarsely (2 special wavevectors, in supercells of up to 16 atoms) gives a mean coefficient of 4.9 × 10⁻⁶/K and a mean Grüneisen parameter of 0.50, both at 300 K. Along an axis the two sets' coefficients differ by up to 0.3 × 10⁻⁶/K. Both sets were chosen by the learned potentials PET-OMAD and PET-MAD, which give 6.4 and 4.0 × 10⁻⁶/K for the mean coefficient at 300 K, on structures that the potentials relaxed and DFT didn't.", "In the coarser set of wavevectors, the Grüneisen parameters of the groups of modes differ by up to 0.03, and their mean frequencies by up to 1%.", "Modes with a negative Grüneisen parameter, which stiffen as the crystal swells, take 4.7 × 10⁻⁶/K from the mean coefficient, which is 49% of what the rest adds. In the coarser set that share is 49%. They lie at 42 cm⁻¹ on average, with 59% of their kinetic energy on Te.", "In DFT the crystal has no imaginary mode at the wavevectors that were calculated for these numbers, near the volume that zero-point motion gives it. It is stable throughout the zone in the learned potentials PET-OMAD, PET-MAD and PET-OMat, on structures that the potentials relaxed and DFT didn't.", "A separate calculation of its harmonic spectrum, by frozen waves, found no imaginary mode at its own wavevectors."]}, "run_times": {"this_property": ["The learned potential PET-OMAD, relaxation, and quasi-harmonic phonons in supercells (4-atom unit cell): 49 s on 4 vCPUs (AMD EPYC).", "The learned potential PET-MAD, relaxation, and quasi-harmonic phonons in supercells (4-atom unit cell): 56 s on 4 vCPUs (AMD EPYC).", "The learned potential PET-OMat, relaxation, and quasi-harmonic phonons in supercells (4-atom unit cell): 26 s on 4 vCPUs (AMD EPYC).", "r²SCAN+rVV10 single point, 16 runs (4 atoms, 196 k-points): 7 to 12 s each on 4 vCPUs, summing to 2.4 min.", "r²SCAN+rVV10 single point, 120 runs (16 atoms): from 9 s (40 k-points) to 75 s (48 k-points) on 16 vCPUs, summing to 45 min.", "Together these used 12 vCPU-hours."]}}